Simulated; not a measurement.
{"formula": "SbPoCl", "space_group": "P6_3mc", "property": "band gap", "method": {"name": "HSE06, without phonons or spin–orbit coupling, but for the values that name the coupling", "program": "dft", "known_error": "We have no test against measurement on compounds of Po or At, and in our tests on 56 of Tl, Pb or Bi, HSE06 without spin–orbit coupling missed the measured gap by 0.5 eV on average, and was usually too wide."}, "notes": ["The change that spin–orbit coupling makes to the gap is from HSE06 made self-consistent with it.", "The gap with the coupling is the one to compare with measurement.", "In our tests on 16 gaps under 4 eV, HSE06 with the coupling was 0.2 eV narrower than measured on average, and it can be 1 eV narrower in an ionic crystal.", "The remaining notes are on the crystal's structure and ground state.", "Nearly all the compounds of Po from which the hull is built are copies of like elements' compounds, so a missing competing phase is likelier than usual.", "The ground state's two gaps alone don't show whether spin–orbit coupling has inverted the bands."], "caution": "Some of these results are doubtful; see the notes after them.", "structure": {"cell": {"a": 4.219, "c": 12.374}, "sites": [["Sb", "2b", "1/3", "2/3", 0], ["Po", "2b", "1/3", "2/3", 0.3562], ["Cl", "2a", 0, 0, 0.1404]], "relaxed_in": "r²SCAN+rVV10", "starting_structure": "a calculated one, made by putting other elements into a structure from the Materials Project or the Crystallography Open Database, with its cell estimated from like compounds, by learned potentials and a fit to DFT's volumes"}, "values": {"band_gap_eV": 0.78, "gap_type": "direct", "valence_top_at": "Γ", "conduction_bottom_at": "Γ", "least_direct_gap_eV": 0.78, "band_gap_with_spin_orbit_eV": 0.18, "gap_type_with_spin_orbit": "indirect, but nearly direct", "least_direct_gap_with_spin_orbit_eV": 0.19}, "ground_state": {"method": "r²SCAN+rVV10", "program": "dft", "energy_above_hull_meV_per_atom": 0, "band_gap_eV": 0.54, "band_gap_with_spin_orbit_eV": 0.07, "magnetic_order": "none"}, "notes_on_the_results": {"notes": ["In so narrow a gap the coupling may have inverted the bands, which this calculation doesn't check."]}, "run_times": {"this_property": ["HSE06 single point with band energies (6 atoms, 147 k-points, bands at 1 k-point): 27 s on 16 vCPUs (AMD EPYC).", "HSE06+SOC single point (6 atoms, 147 k-points): 6.2 min on 16 vCPUs (AMD EPYC).", "HSE06+SOC single point with band energies, 2 runs (6 atoms, 147 k-points, bands at 3 k-points): 4.6 to 4.8 min each on 32 vCPUs (AMD EPYC).", "Together these used 6.8 vCPU-hours."]}}